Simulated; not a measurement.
{"material": "amorphous C₇₂H₂₈ at 1.732 g/cm³", "family": "covalent amorphous films", "design": {"base": "C", "second": "H", "second_percent": 28, "third": null, "third_percent": 0, "fourth": null, "fourth_percent": 0, "packing": 61}, "nominal_atomic_percent": {"C": 72.0, "H": 28.0}, "method": "One cell of this glass, which learned potentials quenched from the melt and DFT then relaxed. One cell's values scatter about the glass's. Springs hindered gas molecules from forming while it was hot, and where there is Si they also hinder any O from bonding to C or H. The density is an input. So fast a quench leaves far more dangling bonds than a real film has, and the composition may really crystallise or unmix. VASP then calculated the cells in r²SCAN+rVV10 at one k-point, without spin. A cell counts as relaxed if no force is over 0.15 eV/Å. A learned potential proposes how the ions follow a strain or a field, and directions in which it slides are pinned. That can leave one cell's modulus a fifth too high. The moduli are Voigt's averages, an upper bound. Neighbours are counted within 0.4 Å of the sum of their covalent radii but not across four-membered rings, and their means are over the atoms other than hydrogen. The mean bond length averages each kind of bond's median, and leaves out bonds to hydrogen. The formation energy is from the elements' crystals and molecules, whose runs had their own cutoff and k-meshes, with no correction. The electrons' responses are plain r²SCAN's. The spectrum is of independent electrons on a finer mesh, with the empty bands raised by HSE06's shift. The index is at 633 nm, from ε∞ in a finite field, with that spectrum's dispersion. A defect's absorption can pull a cell's index below √ε∞.", "check_against_measurements": {"summary": "Against measurements on deposited films, at their measured densities, this method's mean error, and its root-mean-square error in a change, were: Young's modulus 15% high and 31% (9 cases, and 4 with no value); index 31% high and 76% (10 cases, and 7 with no value); dielectric constant κ 4% low and 23% (13 cases, and 1 with no value). Over amorphous materials of all sorts, they were 1% high and 2% for 50 bond lengths, and 1% high and 13% for 53 coordination numbers. The index did no better than predicting no change. No formation energy or thermal conductivity was compared.", "properties": {"Young's modulus": {"bar": "missed, with an error in a change of 31%, against a bar of 22% and 143% for predicting no change", "least_change_taken_as_resolved": "37%"}, "dielectric constant κ": {"bar": "missed, with an error in a change of 23%, against a bar of 15% and 40% for predicting no change", "least_change_taken_as_resolved": "27%"}, "mean bond length": {"bar": "missed, with an error in a change of 2.7% among films, against a bar of 2% and 22% for predicting no change", "least_change_taken_as_resolved": "4%"}, "mean coordination number": {"bar": "missed, with an error in a change of 13% (15% among films), against a bar of 10% and 69% for predicting no change", "least_change_taken_as_resolved": "17%"}}, "failed": {"refractive index": "an error in a change of 76%, against a bar of 3.5% and 18% for predicting no change"}}, "atoms_in_the_cell": {"C": 87, "H": 34}, "density_g_per_cm3": 1.732, "youngs_modulus_gpa": 105.653, "mean_coordination": 3.195, "mean_bond_length_angstrom": 1.448, "formation_energy_ev_per_atom": 0.311, "pressure_gpa": 0.969, "bulk_modulus_gpa": 81.638, "shear_modulus_gpa": 41.132, "hse06_gap_between_levels_at_gamma_ev": 0.354, "failures": ["It gave no response to a field. Its gap in r²SCAN is under 0.25 eV, which is too narrow for a finite field."], "structure_from_the_learned_potential": {"cubic_cell_side_angstrom": 10.114, "positions_angstrom": {"C": [[4.593, 0.91, 9.524], [7.074, 8.095, 5.604], [0.411, 6.462, 1.615], [8.003, 5.945, 4.58], [9.183, 9.641, 1.359], [1.14, 4.299, 3.843], [7.147, 6.403, 2.677], [8.991, 0.558, 6.96], [8.407, 6.948, 3.362], [5.737, 8.975, 1.817], [0.34, 7.543, 0.495], [8.658, 0.328, 9.305], [8.639, 9.509, 2.708], [2.849, 3.379, 5.165], [7.34, 6.603, 5.824], [7.842, 8.885, 4.739], [0.335, 6.697, 9.356], [9.261, 5.208, 4.97], [9.871, 4.855, 3.6], [3.571, 1.947, 8.861], [3.284, 2.059, 7.32], [6.616, 2.57, 3.206], [1.543, 3.112, 4.614], [6.591, 4.056, 2.945], [0.883, 7.049, 2.917], [0.064, 5.93, 5.888], [8.384, 1.013, 8.111], [4.235, 5.492, 5.069], [5.643, 6.73, 7.659], [7.13, 5.256, 3.473], [2.364, 1.335, 9.521], [6.332, 6.626, 1.555], [3.767, 3.358, 9.52], [5.469, 6.504, 9.046], [7.659, 1.67, 2.61], [3.703, 2.907, 6.289], [3.237, 4.661, 4.63], [5.189, 4.921, 5.928], [5.49, 7.803, 9.731], [0.539, 4.365, 8.696], [9.728, 6.253, 2.891], [0.352, 7.358, 8.017], [2.658, 0.529, 0.476], [1.555, 9.741, 0.903], [1.572, 8.414, 0.497], [2.982, 7.476, 4.081], [5.393, 5.339, 9.786], [5.931, 4.229, 1.736], [0.682, 1.947, 4.911], [5.09, 4.028, 9.163], [7.856, 1.683, 1.207], [8.122, 0.559, 3.305], [8.467, 0.628, 0.567], [9.236, 8.456, 0.403], [1.816, 8.615, 5.775], [9.447, 2.097, 5.045], [6.233, 5.775, 6.617], [9.666, 6.691, 6.903], [4.919, 10.071, 1.799], [9.28, 9.182, 9.207], [6.195, 8.772, 6.405], [8.442, 8.41, 3.586], [4.096, 0.447, 0.673], [8.305, 6.896, 6.924], [0.58, 5.405, 9.628], [4.234, 6.942, 4.704], [5.814, 5.411, 1.02], [5.868, 7.859, 0.958], [4.977, 3.622, 6.356], [2.053, 10.082, 4.087], [2.1, 6.576, 3.541], [1.216, 0.574, 5.022], [8.638, 1.009, 5.601], [5.654, 8.125, 7.499], [5.334, 0.113, 8.698], [0.404, 0.188, 1.452], [0.931, 5.192, 0.958], [9.975, 8.778, 8.106], [2.2, 5.186, 3.815], [5.461, 8.82, 8.749], [10.041, 9.7, 7.022], [7.968, 0.235, 4.714], [4.947, 0.632, 3.2], [0.433, 3.457, 7.91], [5.388, 2.046, 3.366], [0.936, 9.686, 6.044], [2.436, 8.774, 4.546]], "H": [[1.408, 7.328, 7.753], [2.491, 7.995, 0.108], [8.974, 4.316, 5.535], [1.114, 5.694, 5.848], [1.914, 7.696, 6.306], [3.669, 3.218, 0.484], [2.942, 3.991, 9.197], [9.219, 4.133, 3.105], [4.427, 7.523, 5.605], [5.908, 3.316, 9.328], [7.71, 1.859, 8.079], [6.239, 8.82, 2.759], [5.781, 3.108, 6.867], [7.868, 7.342, 7.804], [0.35, 2.69, 7.184], [1.365, 1.453, 9.129], [3.964, 0.573, 3.644], [0.428, 1.178, 1.886], [5.579, 10.111, 3.817], [6.129, 9.838, 6.273], [5.093, 7.172, 4.057], [5.476, 0.534, 7.711], [4.595, 2.756, 3.58], [2.394, 1.493, 7.073], [6.836, 5.063, 7.193], [2.015, 5.065, 1.05], [2.306, 0.421, 3.15], [0.754, 8.122, 2.946], [0.471, 4.288, 1.346], [5.035, 4.213, 8.104], [5.526, 3.342, 1.28], [8.317, 7.873, 0.493], [8.945, 2.969, 4.678], [7.418, 2.471, 0.613]]}}, "structure_relaxed_by_dft": {"cubic_cell_side_angstrom": 10.114, "positions_angstrom": {"C": [[4.605, 0.933, 9.571], [7.073, 8.105, 5.604], [0.399, 6.455, 1.592], [8.012, 5.946, 4.583], [9.174, 9.663, 1.344], [1.142, 4.287, 3.822], [7.122, 6.413, 2.701], [8.985, 0.567, 6.954], [8.397, 6.944, 3.355], [5.695, 8.969, 1.855], [0.341, 7.539, 0.476], [8.649, 0.343, 9.299], [8.637, 9.51, 2.701], [2.854, 3.366, 5.166], [7.349, 6.614, 5.828], [7.833, 8.884, 4.73], [0.341, 6.7, 9.335], [9.284, 5.219, 4.962], [9.87, 4.835, 3.589], [3.551, 1.924, 8.87], [3.307, 2.019, 7.326], [6.641, 2.585, 3.215], [1.541, 3.111, 4.611], [6.61, 4.056, 2.931], [0.877, 7.027, 2.9], [0.104, 5.956, 5.857], [8.361, 1.016, 8.095], [4.232, 5.488, 5.066], [5.602, 6.738, 7.649], [7.127, 5.264, 3.488], [2.342, 1.297, 9.531], [6.297, 6.628, 1.566], [3.719, 3.339, 9.555], [5.415, 6.516, 9.05], [7.673, 1.686, 2.598], [3.703, 2.9, 6.299], [3.241, 4.651, 4.622], [5.197, 4.923, 5.938], [5.444, 7.796, 9.742], [0.55, 4.366, 8.653], [9.717, 6.236, 2.873], [0.376, 7.375, 8.004], [2.659, 0.504, 0.496], [1.569, 9.711, 0.947], [1.588, 8.41, 0.47], [2.998, 7.464, 4.023], [5.334, 5.347, 9.8], [5.962, 4.218, 1.717], [0.679, 1.939, 4.89], [5.021, 4.031, 9.178], [7.86, 1.714, 1.188], [8.118, 0.568, 3.295], [8.448, 0.644, 0.55], [9.238, 8.463, 0.392], [1.828, 8.6, 5.74], [9.451, 2.101, 5.079], [6.235, 5.788, 6.634], [9.7, 6.704, 6.882], [4.923, 10.082, 1.854], [9.266, 9.186, 9.194], [6.217, 8.792, 6.429], [8.46, 8.408, 3.581], [4.091, 0.473, 0.704], [8.336, 6.876, 6.92], [0.567, 5.4, 9.596], [4.233, 6.933, 4.678], [5.807, 5.412, 1.008], [5.835, 7.849, 0.968], [4.975, 3.63, 6.377], [2.071, 10.082, 4.056], [2.109, 6.562, 3.503], [1.214, 0.566, 4.985], [8.637, 0.998, 5.594], [5.642, 8.133, 7.5], [5.317, 0.117, 8.71], [0.436, 0.172, 1.499], [0.914, 5.178, 0.93], [9.971, 8.788, 8.092], [2.206, 5.171, 3.793], [5.433, 8.838, 8.744], [10.059, 9.714, 7.009], [7.956, 0.24, 4.705], [4.969, 0.656, 3.246], [0.501, 3.458, 7.857], [5.41, 2.068, 3.399], [0.94, 9.684, 6.014], [2.446, 8.769, 4.511]], "H": [[1.439, 7.372, 7.754], [2.492, 8.022, 0.004], [9.011, 4.351, 5.582], [1.156, 5.703, 5.83], [1.948, 7.685, 6.282], [3.645, 3.172, 0.521], [2.874, 3.959, 9.251], [9.208, 4.099, 3.111], [4.442, 7.539, 5.564], [5.852, 3.319, 9.307], [7.655, 1.841, 8.054], [6.199, 8.784, 2.794], [5.763, 3.134, 6.935], [7.895, 7.283, 7.824], [0.449, 2.688, 7.125], [1.327, 1.453, 9.187], [3.991, 0.598, 3.711], [0.464, 1.172, 1.919], [5.601, 0.014, 3.863], [6.151, 9.864, 6.304], [5.099, 7.122, 4.02], [5.431, 0.553, 7.722], [4.621, 2.786, 3.613], [2.444, 1.413, 7.058], [6.844, 5.077, 7.22], [2.003, 5.058, 1.032], [2.358, 0.443, 3.138], [0.745, 8.104, 2.945], [0.462, 4.267, 1.327], [4.937, 4.238, 8.126], [5.581, 3.322, 1.253], [8.319, 7.872, 0.494], [8.95, 3.027, 4.872], [7.428, 2.517, 0.602]]}}, "run_times": ["melt and quenches on learned NEPs in LAMMPS, and an anneal on PET-MAD-S 1.6, 6 runs (121 to 122 atoms): 5,834 to 12,672 s each on 4 vCPUs (AMD EPYC).", "r²SCAN+rVV10 relaxation in VASP, 6 runs (121 to 122 atoms): 311 to 1,664 s each on 16 vCPUs (AMD EPYC, Intel Xeon).", "r²SCAN response to a field in VASP (122 atoms): 3,336 s on 16 vCPUs (AMD EPYC).", "a step, with no result, 2 runs: 300 to 4,111 s each on 16 vCPUs (Intel Xeon).", "r²SCAN+rVV10 elastic constants in VASP, 6 runs (121 to 122 atoms): 596 to 1,223 s each on 16 vCPUs (AMD EPYC).", "HSE06 levels in VASP, 4 runs (121 to 122 atoms): 83 to 561 s each on 16 vCPUs (AMD EPYC, Intel Xeon).", "r²SCAN optical spectrum in VASP, 4 runs (121 to 122 atoms): 289 to 645 s each on 16 vCPUs (AMD EPYC, Intel Xeon).", "r²SCAN response to a field in VASP, with no result, 3 runs: 48 to 60 s each on 16 vCPUs (Intel Xeon)."]}